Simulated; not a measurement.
{"formula": "Mg2PdAu4", "space_group": "I4/mmm", "property": "plasma frequency and Fermi velocity", "method": {"name": "r²SCAN", "program": "The DFT code and BoltzTraP2 26.3.1", "known_error": "In our tests on 28 metals, its plasma frequencies missed the measured ones by 13% in the median and were mostly too high, most of all in the magnets Fe and FeSn, at 1.7 and 2.6 times the measured."}, "notes": ["BoltzTraP2 interpolated the bands from 990 irreducible k-points. The sums over the Fermi surface are at 300 K, without spin–orbit coupling. The plasma frequency is Drude's, unscreened. All electrons are taken to have one mean free path λ, which isn't calculated. Correlations that make electrons heavier are left out."], "values": {"plasma_frequency_eV": 4.74, "rms_fermi_velocity_1e5_m_per_s": 7.6, "resistivity_times_mean_free_path_1e-16_ohm_m2": 18.4, "lowest_plasma_frequency_eV": 4.46, "highest_plasma_frequency_eV": 4.87, "resistivity_times_mean_free_path_along_best_axis_1e-16_ohm_m2": 16.5, "resistivity_times_mean_free_path_along_worst_axis_1e-16_ohm_m2": 19.6}, "structure": {"cell": {"a": 5.56, "c": 8.254}, "sites": [["Mg", "4c", 0, 0.5, 0], ["Pd", "2a", 0, 0, 0], ["Au", "8f", 0.25, 0.25, 0.25]], "relaxed_in": "r²SCAN", "starting_structure": "a calculated one from the Alexandria database"}, "ground_state": {"method": "r²SCAN", "program": "dft", "energy_above_hull_meV_per_atom": 51, "magnetic_order": "none"}, "notes_on_the_results": {"notes": ["The plasma frequency is 4.87 eV in the ab plane and 4.46 along c, with a root mean square of 4.74. On their own k-mesh, these sums have 0.27 states per eV and atom at the Fermi level.", "The resistivity times λ is 19.6 × 10⁻¹⁶ Ω m² in the ab plane and 16.5 along c, with a harmonic mean of 18.4."]}, "run_times": {"this_property": ["r²SCAN single point with band energies, 2 runs (7 atoms, 7×7×7 k-mesh): 15 s (bands at 66 k-points) and 23 s (bands at 153 k-points) on 4 vCPUs (AMD EPYC).", "r²SCAN single point with band energies, 5 runs (7 atoms, 7×7×7 k-mesh): from 9 s (bands at 405 k-points) to 16 s (bands at 320 k-points) on 16 vCPUs (AMD EPYC), summing to 63 s.", "BoltzTraP2, band interpolation and Boltzmann transport, 4 runs (7 atoms, 4 bands): from 8 s (66 irreducible k-points) to 13 s (990 irreducible k-points) on 4 vCPUs (AMD EPYC), summing to 40 s.", "Together these used 22 vCPU-minutes."]}}